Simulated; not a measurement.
{"conductor": "MoSi2 (C11b)", "boundary": "(118)[1-10] symmetric tilt boundary", "disorientation_deg": 47, "series": ["The resistance of grain boundaries in MoSi2 (C11b): symmetric tilt about [1-10]", "The resistance of the (118)[1-10] symmetric tilt boundary in C11b conductors"], "method": "Landauer transmission at zero bias between two semi-infinite perfect crystals, from plane-wave PAW DFT in our DFT code, in r²SCAN, PBEsol and LAK (the meta-GGA of Lebeda, Aschebrock and Kümmel), all on one structure. The junction's potential comes from a slab of 231 atoms, with about 25 Å or more of each crystal, k-points that span 57 Å or more, Fermi–Dirac occupations at 300 K and no search for lower electronic states. Each crystal's potential comes from a bulk run of its own. The plane waves fade out smoothly around 450 eV in r²SCAN, 300 eV in PBEsol and 570 eV in LAK. The conductance per area, G, is averaged over the electrons' energies at 300 K, with the atoms at rest, and is summed over 393 inequivalent k-points in r²SCAN, which the program refined. With G₁ and G₂ the perfect crystals' ballistic conductances, the specific resistance is 1/G − (1/G₁ + 1/G₂)/2, a formula that takes the arriving electrons' directions to be randomised. 1 fΩ m² is 10⁻¹⁵ Ω m². In r²SCAN, PBEsol and LAK we left out the program's second self-consistent run, at 300 K and on refined k-points.", "structure_found_by": "The clean boundary is flat, ordered and at 0 K. 533 trials on interatomic potentials, ranked by the learned potential PET-MAD, proposed its forms, at the crystal's own composition. r²SCAN relaxed the best in a periodic bicrystal, whose boundaries are about 13 Å apart, and this is the lowest that ended soundly, or the simplest that ties with it. It was then set between two perfect crystals at r²SCAN's lattice, which were held at the offset of that bicrystal's grains, and r²SCAN relaxed the 19 Å between them again, in a slab with about 7 Å or more of each.", "tests": "On 15 ordered grain boundaries in 11 conductors, 25 Å of each crystal in the slab changed the resistance by at most 0.5%. Relaxing a region about 10 Å thicker around each of those boundaries changed its resistance by at most 2%. As a second code, SIESTA with TBtrans repeated 200 of our smaller ordered boundaries in PBEsol, on the same structures and by the same formula. Of those, 95 had a guest, and 183 were drawn at random. It gave no result on 2 more. Our DFT code's whole resistance differed from SIESTA's by a median 1.3%, and by at most 20%.", "lab_check": "We found no usable measurement of the resistance of a boundary or fault in such a compound. On elemental metals' clean boundaries this method missed its lab check, as in earlier studies, since real polycrystals resisted up to several times as much.", "doubts": ["Some of these results are doubtful; see the notes after them."], "results": {"r²SCAN": {"specific_resistance_fOhm_m2": 10.2, "conductance_per_fOhm_m2": 0.05644, "perfect_crystal's_ballistic_conductance_per_fOhm_m2": 0.133, "percent_of_channels_reflected": 57.7, "program's_estimate_of_the_k_sum's_error_in_the_conductance_percent": 0.6}, "PBEsol": {"specific_resistance_fOhm_m2": 9.81, "conductance_per_fOhm_m2": 0.06105, "perfect_crystal's_ballistic_conductance_per_fOhm_m2": 0.152, "percent_of_channels_reflected": 59.9, "program's_estimate_of_the_k_sum's_error_in_the_conductance_percent": 0.7}, "LAK": {"specific_resistance_fOhm_m2": 10.9, "conductance_per_fOhm_m2": 0.05113, "perfect_crystal's_ballistic_conductance_per_fOhm_m2": 0.116, "percent_of_channels_reflected": 56.0, "program's_estimate_of_the_k_sum's_error_in_the_conductance_percent": 0.6}}, "range_across_methods_as_percent_of_their_mean": 11.0, "resistivity_that_one_such_boundary_across_a_line_every_10_nm_would_add_uOhm_cm": {"r²SCAN": 102, "PBEsol": 98.1, "LAK": 109}, "copper_calculated_likewise": {"boundary": "Σ5 (210)[001] symmetric tilt boundary", "specific_resistance_fOhm_m2": {"r²SCAN": 0.142, "PBEsol": 0.14, "LAK": 0.146}, "this_boundary's_over_that": {"r²SCAN": 72, "PBEsol": 70, "LAK": 75}}, "the_boundary": {"about": "In r²SCAN, for the clean boundary in the periodic bicrystal. A bond joins unlike atoms within 3.28 Å. An atom is disturbed if its neighbours lie, as a root mean square, over a tenth of the shortest bond from their places in either grain.", "lattice_constants_A": [3.202, 3.202, 7.818], "energy_J_m2": 2.229, "excess_volume_A3_per_A2": 0.3, "repeat's_area_A2": 44.7, "the_boundary's_plane_is": "no mirror or glide plane", "disturbed_atoms_per_nm2": 29.1, "net_bonds_missing_per_nm2": 11.2, "shortest_distances_A": {"bicrystal": {"Mo–Mo": 2.98, "Mo–Si": 2.41, "Si–Si": 2.28}, "bulk": {"Mo–Mo": 3.2, "Mo–Si": 2.6, "Si–Si": 2.58}}}, "its_electrons": {"method": "r²SCAN", "percent_reflected_at_0.15_eV_below_the_Fermi_level_at_it_and_0.15_eV_above": [56, 58, 57], "least_and_most_Bader_charge_e": {"between_the_crystals": {"Si": [-0.25, 0.06], "Mo": [-0.12, 0.45]}, "in_the_lower_crystal": {"Si": -0.08, "Mo": 0.15}}}, "structure": {"repeat_in_the_plane_A": [[4.528, 0.0, 0.0], [-2.264, 9.8637, 0.0]], "lower_crystal": {"fills_the_heights_below_A": 3.269, "vectors_A": [[-4.528, 0.0, 0.0], [-2.264, -9.8637, 0.0], [2.264, 2.0786, 0.8972]], "atoms_A": [["Mo", 0.0, 9.56, 4.024], ["Si", 0.0, 8.521, 6.431], ["Si", 0.0, 7.501, 8.795]]}, "atoms_between_A": [["Si", 2.264, 4.889, 3.407], ["Si", 2.264, 2.281, 3.735], ["Mo", 0.0, 9.559, 4.029], ["Si", 0.0, 6.967, 4.308], ["Si", 0.0, 4.367, 4.634], ["Mo", 0.0, 1.774, 4.925], ["Si", 2.264, 9.041, 5.206], ["Si", 2.264, 6.442, 5.538], ["Mo", 2.264, 3.852, 5.826], ["Si", 2.264, 1.257, 6.102], ["Si", 0.0, 8.508, 6.431], ["Mo", 0.0, 5.929, 6.718], ["Si", 0.0, 3.347, 6.991], ["Si", 0.0, 0.719, 7.313], ["Mo", 2.264, 8.005, 7.626], ["Si", 2.264, 5.432, 7.916], ["Si", 2.264, 2.83, 8.21], ["Mo", 2.264, 0.196, 8.505], ["Si", 0.0, 7.478, 8.84], ["Si", 0.0, 4.933, 9.133], ["Mo", 0.0, 2.316, 9.376], ["Si", 2.264, 9.521, 9.657], ["Si", 2.264, 6.984, 10.13], ["Mo", 2.264, 4.386, 10.36], ["Si", 2.264, 1.821, 10.492], ["Si", 0.0, 8.927, 10.98], ["Mo", 0.0, 6.442, 11.183], ["Si", 0.0, 3.918, 11.445], ["Si", 0.0, 1.145, 11.573], ["Mo", 2.264, 8.547, 12.441], ["Si", 2.264, 5.969, 12.639], ["Si", 2.264, 3.304, 12.687], ["Mo", 2.264, 0.811, 12.711], ["Si", 0.0, 1.062, 13.856], ["Si", 0.0, 4.005, 13.911], ["Mo", 0.0, 6.57, 14.152], ["Si", 0.0, 9.018, 14.46], ["Si", 2.264, 1.907, 14.884], ["Mo", 2.264, 4.467, 15.007], ["Si", 2.264, 7.078, 15.225], ["Si", 2.264, 9.617, 15.846], ["Mo", 0.0, 2.388, 16.009], ["Si", 0.0, 5.017, 16.23], ["Si", 0.0, 7.55, 16.567], ["Mo", 2.264, 0.267, 16.904], ["Si", 2.264, 2.919, 17.171], ["Si", 2.264, 5.515, 17.459], ["Mo", 2.264, 8.072, 17.782], ["Si", 0.0, 0.812, 18.099], ["Si", 0.0, 3.43, 18.393], ["Mo", 0.0, 6.005, 18.669], ["Si", 0.0, 8.581, 18.978], ["Si", 2.264, 1.34, 19.301], ["Mo", 2.264, 3.93, 19.562], ["Si", 2.264, 6.511, 19.861], ["Si", 2.264, 9.118, 20.194], ["Mo", 0.0, 1.853, 20.468], ["Si", 0.0, 4.447, 20.758], ["Si", 0.0, 7.04, 21.089], ["Mo", 0.0, 9.636, 21.369], ["Si", 2.264, 2.363, 21.661], ["Si", 2.264, 4.966, 21.989], ["Mo", 2.264, 7.556, 22.264]], "upper_crystal": {"fills_the_heights_above_A": 22.413, "vectors_A": [[4.528, 0.0, 0.0], [2.264, 9.8637, 0.0], [-2.264, -2.0786, 0.8972]], "atoms_A": [["Mo", 2.264, 0.303, 16.887], ["Si", 2.264, 1.342, 19.294], ["Si", 2.264, 2.363, 21.658]]}}, "notes_on_the_results": {"doubts": ["In r²SCAN, PBEsol and LAK: a crystal has few channels. ", "In the transmission's longer slab r²SCAN leaves a force of 0.17 eV/Å on a relaxed atom."]}, "run_times": ["r²SCAN relaxation between two leads, in our DFT code (109 atoms): 16 s on one H200.", "r²SCAN transmission in our DFT code (231 atoms): 141 s on one H100.", "PBEsol transmission in our DFT code (231 atoms): 114 s on one H100.", "LAK transmission in our DFT code (231 atoms): 184 s on one H100."]}